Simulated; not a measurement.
{"formula": "ScAl2", "space_group": "P6_3/mmc", "property": "electric field gradients and quadrupole couplings", "method": {"name": "r²SCAN", "program": "dft", "known_error": "In our tests on 74 crystals, 83 quadrupole couplings of various elements lay typically 10% from the measured ones, and within 25% four times in five, though small ones can be far off."}, "notes": ["The gradients are for atoms at rest. Vzz is the tensor's principal value of largest size. A coupling is the size of eQVzz/h, for the isotope's tabulated quadrupole moment Q (Stone, IAEA, INDC(NDS)-0833, 2021). A site's number counts its element's sites in the structure's order."], "caution": "Some of these results are doubtful; see the notes after them.", "values": {"sites": {"Sc1": {"Vzz_1e21_V_per_m2": -0.09, "asymmetry": 0.0, "isotope": "45Sc", "quadrupole_coupling_size_MHz": 0.497, "highest_NQR_line_MHz": 0.106}, "Sc2": {"Vzz_1e21_V_per_m2": -0.08, "asymmetry": 0.0, "isotope": "45Sc", "quadrupole_coupling_size_MHz": 0.399, "highest_NQR_line_MHz": 0.086}, "Al1": {"Vzz_1e21_V_per_m2": 0.8, "asymmetry": 0.0, "Vzz_axis": "along c", "isotope": "27Al", "quadrupole_coupling_size_MHz": 2.82, "highest_NQR_line_MHz": 0.846}, "Al2": {"Vzz_1e21_V_per_m2": 0.71, "asymmetry": 0.23, "Vzz_axis": "at 41° to its shortest bond (to Al)", "isotope": "27Al", "quadrupole_coupling_size_MHz": 2.52, "highest_NQR_line_MHz": 0.749}, "Al3": {"Vzz_1e21_V_per_m2": 0.52, "asymmetry": 0.22, "Vzz_axis": "at right angles to c", "isotope": "27Al", "quadrupole_coupling_size_MHz": 1.85, "highest_NQR_line_MHz": 0.551}}}, "structure": {"cell": {"a": 5.349, "c": 17.399}, "sites": [["Sc", "4e", 0, 0, 0.0915], ["Sc", "4f", "1/3", "2/3", 0.1554], ["Al", "4f", "1/3", "2/3", 0.6266], ["Al", "6g", 0.5, 0, 0], ["Al", "6h", 0.8383, 0.6766, 0.25]], "relaxed_in": "r²SCAN", "starting_structure": "a calculated one from the Alexandria database"}, "ground_state": {"method": "r²SCAN", "program": "dft", "energy_above_hull_meV_per_atom": 0, "magnetic_order": "none"}, "notes_on_the_results": {"notes": ["By Löwdin's projections, Al1's p orbital along the axis of Vzz holds 0.68 electrons, and the two across it 0.88 each on average; Al2's p orbital along the axis of Vzz holds 0.70 electrons, and the two across it 0.88 each on average; Al3's p orbital along the axis of Vzz holds 0.71 electrons, and the two across it 0.87 each on average. These counts move charge from anions to cations, so they compare only between sites with like neighbours, and to about 0.03 electron. In our tests such counts followed large changes of a gradient, but not always those of about 10%.", "At Sc1 and Sc2, a coarser mesh of k-points may change the gradient by up to a quarter, or by 0.04 × 10²¹ V/m² where it is small."]}, "run_times": {"this_property": ["r²SCAN single point with electric field gradients, 2 runs (24 atoms): 4 s (243 k-points) and 6 s (576 k-points) on 16 vCPUs (AMD EPYC).", "r²SCAN single point (24 atoms, 243 k-points): 26 s on 16 vCPUs (Intel Xeon).", "Together these used 9.6 vCPU-minutes."]}}